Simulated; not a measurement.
{"formula": "KBa2ReN4", "space_group": "P2_1", "property": "relaxed structure and formation energy", "method": {"name": "r²SCAN", "program": "dft", "known_error": "On compounds other than oxides and halides in our tests, it missed measured formation enthalpies by 0.06 eV per atom and volumes by 1.6% on average. Its competing phases and elements may have used any of our builds. Put on one zero, their energies agreed within 0.13 meV per atom in nine of ten, but about one magnetic run in fifty ended in another state."}, "notes": ["A learned potential took the relaxation's first steps, and DFT finished it. No distortion of lower symmetry was looked for, except any that an order of spins or orbitals brings, so the crystal may be unstable against one.", "The values with spin–orbit coupling rest on a further run, with no atom moved. All the others leave it out.", "The hull is built from a list of measured and predicted phases of these elements, in the same method. Most of those were relaxed by a learned potential and then loosely by DFT, which in a few left the potential's cell as it was.", "In our tests the cohesive energies of 22 transition metals missed by 0.4 eV per atom on average, and a compound carries its elements' errors in proportion.", "A label such as Ba1 counts that element's sites, in the structure's order.", "The formation energy is relative to bcc K, bcc Ba, hcp Re and N₂ molecules.", "Our list of phases has no other structure of this formula, so none was compared.", "The gap in r²SCAN is typically 20 to 30% too narrow, by our tests."], "structure": {"cell": {"a": 6.365, "b": 6.202, "c": 8.169, "beta": 97.92}, "sites": [["K", "2a", 0.2196, 0, 0.197], ["Ba", "2a", 0.2656, 0.4557, 0.4911], ["Ba", "2a", 0.287, 0.5218, 0.9922], ["Re", "2a", 0.2594, 0.981, 0.7242], ["N", "2a", 0.0441, 0.919, 0.8429], ["N", "2a", 0.1562, 0.0096, 0.5086], ["N", "2a", 0.4039, 0.2294, 0.7885], ["N", "2a", 0.4529, 0.7649, 0.7544]], "relaxed_in": "r²SCAN", "before_relaxation": {"source": "a guess, made by putting other elements into another crystal's structure, and relaxing or resizing it with learned potentials", "space_group": "P2_1", "cell": {"a": 6.352, "b": 6.134, "c": 8.173, "beta": 98.38}, "sites": [["K", "2a", 0.2183, 0, 0.1991], ["Ba", "2a", 0.2693, 0.4673, 0.4881], ["Ba", "2a", 0.2873, 0.5199, 0.9895], ["Re", "2a", 0.2597, 0.9851, 0.7226], ["N", "2a", 0.0455, 0.9309, 0.8437], ["N", "2a", 0.1544, 0.0093, 0.507], ["N", "2a", 0.4107, 0.2341, 0.7833], ["N", "2a", 0.4508, 0.7641, 0.7557]]}}, "values": {"formation_energy_eV_per_atom": -0.906, "energy_above_hull_meV_per_atom": 0, "cohesive_energy_eV_per_atom": 4.86, "band_gap_eV": 2.99, "gap_is_direct": false, "least_direct_gap_eV": 3.0, "density_g_per_cm3": 5.78, "volume_Å3_per_atom": 19.97, "magnetic_order": "none", "formation_energy_with_spin_orbit_eV_per_atom": -0.898, "band_gap_with_spin_orbit_eV": 2.99, "least_direct_gap_with_spin_orbit_eV": 3.0, "dimensions_of_bonding": 3, "is_polar": true, "nearest_neighbours_Å": {"Re–N": 1.8, "K–N": 2.63, "Ba–N": 2.64}, "neighbours": {"K": "5 N at 2.63 to 3.09 Å", "Ba1": "9 N at 2.71 to 3.72 Å, 4 Re at 3.51 to 3.78 Å and 1 K at 3.70 Å [1 more N at 4.43 Å]", "Ba2": "6 N at 2.64 to 3.07 Å", "Re": "4 N (1 at 1.80, 1 at 1.81 and 2 at 1.83 Å) [ReN₄ tetrahedron, angles 106 to 114°]", "N1": "1 Re at 1.83 Å, 3 Ba (1 at 2.73, 1 at 3.07 and 1 at 3.15 Å) and 2 K at 3.00 and 3.09 Å", "N2": "1 Re at 1.80 Å, 1 K at 2.63 Å and 3 Ba (1 at 2.71, 1 at 2.86 and 1 at 3.51 Å)", "N3": "1 Re at 1.83 Å, 4 Ba (3 at 2.64 to 2.84 and 1 at 3.72 Å) and 1 K at 2.91 Å", "N4": "1 Re at 1.81 Å, 1 K at 2.64 Å and 4 Ba at 2.78 to 3.10 Å"}, "shortest_distances_of_other_pairs_Å": {"K–Ba": 3.38, "Ba–Re": 3.45, "K–Re": 3.91}, "lowest_mixture_of_other_formulas": [{"formula": "Ba3ReN4", "space_group": "Pbca", "share_of_atoms": 0.667, "formation_energy_eV_per_atom": -0.973, "structure_is_by_analogy": true}, {"formula": "K3ReN3", "space_group": "P2_1/c", "share_of_atoms": 0.146, "formation_energy_eV_per_atom": -0.47, "structure_is_from": "Alexandria"}, {"formula": "K2ReN3", "space_group": "Cmce", "share_of_atoms": 0.125, "formation_energy_eV_per_atom": -0.489, "structure_is_by_analogy": true}, {"formula": "KN2", "space_group": "C2/m", "share_of_atoms": 0.062, "formation_energy_eV_per_atom": -0.21, "structure_is_from": "Alexandria"}], "energy_above_that_mixture_meV_per_atom": -114}, "notes_on_the_results": {"notes": ["Through its 9 N, Ba1 shares faces with 3 Ba and 1 Re, edges with 3 Ba and 3 Re, and corners with 9 Ba. Through its 6 N, Ba2 shares a face with 1 Ba, edges with 3 Ba and 2 Re, and corners with 7 Ba (Ba–N–Ba 112 to 169°) and 2 Re. Through its 4 N, Re shares a face with 1 Ba, edges with 5 Ba, and corners with 2 Ba. That count leaves out K.", "The relaxed crystal is itself among the listed phases, one built by analogy with a form of LiBa₂ReN₄.", "No moments survive from a start with parallel spins.", "The band gap is indirect, from a point near k = (0.22, 0, −0.11) to Γ. At their nearest, the two edges' k-points lie 0.22 Å⁻¹ apart. The least direct gap lies at Γ. Here k is in the reciprocal axes of the conventional cell."]}, "run_times": {"relaxation_and_ground_state": ["The learned potential PET-MAD, first guess at the structure, which DFT may not use (16 atoms): 16 s on 4 vCPUs (AMD EPYC).", "r²SCAN single point, 2 runs (16 atoms): 10 s (24 k-points) and 22 s (36 k-points, spin-polarised) on 4 vCPUs (AMD EPYC).", "r²SCAN single point (16 atoms, 120 k-points): 11 s on 16 vCPUs (AMD EPYC).", "r²SCAN relaxation (16 atoms, 36 k-points, 8 steps): 11 s on 16 vCPUs (AMD EPYC).", "r²SCAN single point with band energies (16 atoms, 36 k-points, bands at 74 k-points): 16 s on 16 vCPUs (AMD EPYC).", "r²SCAN single point with band energies, 2 runs (16 atoms, 36 k-points): 22 s (bands at 25 k-points) and 25 s (bands at 30 k-points) on 4 vCPUs (AMD EPYC).", "r²SCAN+SOC single point with band energies (16 atoms, 24 k-points, bands at 14 k-points): 18 s on 16 vCPUs (AMD EPYC).", "Together these used 21 vCPU-minutes."]}}